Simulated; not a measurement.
{"formula": "Ba4PdAg2", "space_group": "C2/m", "property": "electric field gradients and quadrupole couplings", "method": {"name": "r²SCAN", "program": "our DFT code", "known_error": "In our tests on 74 crystals, 83 quadrupole couplings of various elements lay typically 10% from the measured ones, and within 25% four times in five, though small ones can be far off."}, "notes": ["The gradients are for atoms at rest. Vzz is the tensor's principal value of largest size. A coupling is the size of eQVzz/h, for the isotope's tabulated quadrupole moment Q (Stone, IAEA, INDC(NDS)-0833, 2021). A site's number counts its element's sites in the structure's order.", "The gradient at Pd is what is left of large parts that cancel. In our repeats of gradients over 0.3 × 10²¹ V/m² that passed our other checks, our DFT code's and VASP's sizes differed by over a quarter at 3 of 36 sites of Pd and 12 of 55 of Pt."], "caution": "Some of these results are doubtful; see the notes after them.", "values": {"sites": {"Ba1": {"Vzz_1e21_V_per_m2": -8.0, "asymmetry": 0.54, "Vzz_axis": "towards a neighbouring Pd", "isotope": "137Ba", "quadrupole_coupling_size_MHz": 45.7, "highest_NQR_line_MHz": 23.9}, "Ba2": {"Vzz_1e21_V_per_m2": 7.92, "asymmetry": 0.15, "Vzz_axis": "at 69° to its shortest bond (to Pd)", "isotope": "137Ba", "quadrupole_coupling_size_MHz": 45.2, "highest_NQR_line_MHz": 22.7}, "Pd": {"Vzz_1e21_V_per_m2": -2.47, "asymmetry": 0.33, "isotope": "105Pd", "quadrupole_coupling_size_MHz": 39.4, "highest_NQR_line_MHz": 11.6}, "Ag": {"Vzz_1e21_V_per_m2": 6.73, "asymmetry": 0.35}}}, "structure": {"cell": {"a": 17.051, "b": 4.808, "c": 7.075, "beta": 102.27}, "sites": [["Ba", "4i", 0.1532, 0, 0.8121], ["Ba", "4i", 0.4168, 0, 0.7334], ["Pd", "2a", 0, 0, 0], ["Ag", "4i", 0.2385, 0, 0.3841]], "relaxed_in": "r²SCAN", "starting_structure": "a calculated one from the Alexandria database"}, "ground_state": {"method": "r²SCAN", "program": "our DFT code", "energy_above_hull_meV_per_atom": 30, "magnetic_order": "none"}, "notes_on_the_results": {"notes": ["At Pd and Ag, a coarser mesh of k-points may change the gradient by up to a quarter, or by 0.04 × 10²¹ V/m² where it is small."]}, "run_times": {"this_property": ["Our DFT code, r²SCAN single point with electric field gradients, 2 runs (7 atoms): 16 s (720 k-points) and 45 s (1,500 k-points) on 16 vCPUs."]}}